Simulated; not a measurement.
{"material": "amorphous Sc₀.₆Al₀.₄O₁.₅ on Si", "family": "amorphous insulators on silicon, germanium and other cubic channels", "design": {"channel": "Si", "host": "Sc", "guest": "Al", "share": 0.4, "nitrogen": 0}, "what": "one periodic stack of amorphous Sc₀.₆Al₀.₄O₁.₅ and Si(001), with two interfaces", "formula": "Al20Sc30O91Si88", "method": "A stack is periodic, with two abrupt interfaces on Si(001), and has no native oxide, interlayer, hydrogen or fixed charge. The insulator has just enough extra anions to take the electrons of the faces' cut bonds. The insulator was melted and quenched between the faces by the learned potential PET-MAD, with every mass set to 25 u, under restraints that keep the channel whole, its back bonds free of anions, the anions apart and the film unpolarised. Then r²SCAN relaxed it for up to about eight steps at one k-point, with the channel's inner planes held, and lined up the two sides by the potentials at their atoms. The insulator's edges are medians over 6 cells of the glass alone, which PET-MAD quenched and r²SCAN relaxed. They are from PBE0 with 1/ε∞ of exact exchange, in one snapshot of PET-MAD's zero-point and 300 K vibrations. The channel's edges are HSE06's at r²SCAN's lattice, with the valence edge raised as spin–orbit coupling raises r²SCAN's. The code is our DFT code, but for the channel's lattice and spin–orbit shift and the glass's ε∞, which are VASP's.", "check_against_measurements": {"summary": "This method failed its check, against internal photoemission from one group on 12 channels and photoemission from seven groups on silicon. Between channels, a change in the insulator's conduction edge over the channel's valence edge was 0.68 eV off (root mean square), where 0.5 was allowed and predicting no change gives 0.70. A change of insulator was 0.69 eV off for electrons, against 0.64, and 0.87 for holes, against 0.92. Without silica, both were about twice as far off as predicting no change. Against internal photoemission, the conduction edges of insulators other than silica lay 0.5 eV too low on silicon, on average, and 0.5 eV too high on germanium. Barriers for holes were 0.7 eV too high on average, and Al₂O₃'s and HfO₂'s on silicon 0.9 to 2.3 eV too high. Nine of the alloy channels weren't compared, SiGe among them. The channel's gap, which the barrier for electrons subtracts, is unchecked, as are the density, the permittivity and the bonds.", "properties": {}}, "caveats": ["The potential feels no long-range field, and it sets where the ions near the interface end up, and so the interface's dipole. Melting eight pairs again in r²SCAN moved their mean barriers by up to 0.7 eV, and the standard errors leave that out.", "A stack has a gap if r²SCAN gives it over 0.3 eV at its one k-point. The others are averaged in, and the mean is unsound if they are the majority.", "By our own rule, a cell is partly crystallised if its cations' strongest Bragg peak is over half a perfect crystal's. Glassy ones have 0.15 to 0.4 of it, and some lie between.", "The hybrid's gaps of these glasses can miss those of real films by about 2 eV either way. Silica's is 9.9 eV against a measured 8.9 (Afanas'ev and Stesmans, 2000)."], "against_photoemission": "This very pair wasn't compared. In the check's Sc₂O₃ on Si, the insulator's conduction edge over the channel's valence edge is 0.33 eV below one group's measured value, and the barrier for holes is 0.51 eV above what follows from that group's gap of the insulator. This design may miss by another amount.", "this_stack": {"electron_barrier_ev": 1.31, "hole_barrier_ev": 4.025, "r2scan_gap_at_one_k_point_ev": 1.106}, "mean_of_all_stacks": {"electron_barrier_ev": 1.591, "hole_barrier_ev": 3.744, "percent_with_a_gap": 100.0}, "partly_crystallised": false, "strongest_bragg_peak_of_the_cations": 0.165, "mean_atom_of_the_channel_faces": {"bonds_to_insulator_anions": 2.062, "bonds_to_insulator_cations": 0.0, "bonds_along_the_face": 0.0, "share_with_under_four_bonds": 0.0}, "largest_force_left_ev_angstrom": 0.047, "quench_ps": 13.8, "structure_from_learned_potential": {"lattice_angstrom": [[10.88, 0.0, 0.0], [0.0, 10.88, 0.0], [0.0, 0.0, 31.824]], "sites_fractional": [["Si", 0.0304, 0.0202, 0.4281], ["Si", 0.2377, 0.2308, 0.4246], ["Si", 0.0336, 0.5255, 0.4305], ["Si", 0.2295, 0.7497, 0.425], ["Si", 0.5278, 0.0211, 0.4302], ["Si", 0.7332, 0.2384, 0.4259], ["Si", 0.525, 0.522, 0.4298], ["Si", 0.7332, 0.7298, 0.4294], ["Si", 0.1309, 0.3801, 0.3854], ["Si", 0.3799, 0.1187, 0.3854], ["Si", 0.1223, 0.8799, 0.3807], ["Si", 0.3785, 0.631, 0.3881], ["Si", 0.6249, 0.3797, 0.3846], ["Si", 0.8786, 0.1254, 0.3872], ["Si", 0.6278, 0.8739, 0.3867], ["Si", 0.8794, 0.6235, 0.3878], ["Si", 0.0018, 0.2529, 0.3433], ["Si", 0.2538, 0.0016, 0.3408], ["Si", 0.9953, 0.7496, 0.3418], ["Si", 0.2563, 0.5042, 0.343], ["Si", 0.4992, 0.2517, 0.3426], ["Si", 0.7534, 0.9993, 0.3434], ["Si", 0.5004, 0.7532, 0.3431], ["Si", 0.7541, 0.5017, 0.3428], ["Si", 0.125, 0.125, 0.2991], ["Si", 0.375, 0.375, 0.2991], ["Si", 0.125, 0.625, 0.2991], ["Si", 0.375, 0.875, 0.2991], ["Si", 0.625, 0.125, 0.2991], ["Si", 0.875, 0.375, 0.2991], ["Si", 0.625, 0.625, 0.2991], ["Si", 0.875, 0.875, 0.2991], ["Si", 0.0, 0.0, 0.2564], ["Si", 0.25, 0.25, 0.2564], ["Si", 0.0, 0.5, 0.2564], ["Si", 0.25, 0.75, 0.2564], ["Si", 0.5, 0.0, 0.2564], ["Si", 0.75, 0.25, 0.2564], ["Si", 0.5, 0.5, 0.2564], ["Si", 0.75, 0.75, 0.2564], ["Si", 0.125, 0.375, 0.2137], ["Si", 0.375, 0.125, 0.2137], ["Si", 0.125, 0.875, 0.2137], ["Si", 0.375, 0.625, 0.2137], ["Si", 0.625, 0.375, 0.2137], ["Si", 0.875, 0.125, 0.2137], ["Si", 0.625, 0.875, 0.2137], ["Si", 0.875, 0.625, 0.2137], ["Si", 0.0, 0.25, 0.1709], ["Si", 0.25, 0.0, 0.1709], ["Si", 0.0, 0.75, 0.1709], ["Si", 0.25, 0.5, 0.1709], ["Si", 0.5, 0.25, 0.1709], ["Si", 0.75, 0.0, 0.1709], ["Si", 0.5, 0.75, 0.1709], ["Si", 0.75, 0.5, 0.1709], ["Si", 0.125, 0.125, 0.1282], ["Si", 0.375, 0.375, 0.1282], ["Si", 0.125, 0.625, 0.1282], ["Si", 0.375, 0.875, 0.1282], ["Si", 0.625, 0.125, 0.1282], ["Si", 0.875, 0.375, 0.1282], ["Si", 0.625, 0.625, 0.1282], ["Si", 0.875, 0.875, 0.1282], ["Si", 0.0078, 0.9969, 0.0825], ["Si", 0.2546, 0.2473, 0.0855], ["Si", 0.0031, 0.4986, 0.0874], ["Si", 0.2529, 0.7521, 0.0836], ["Si", 0.503, 0.9947, 0.084], ["Si", 0.7553, 0.2467, 0.0857], ["Si", 0.5029, 0.4981, 0.0841], ["Si", 0.7525, 0.7469, 0.0833], ["Si", 0.1292, 0.3787, 0.0449], ["Si", 0.3692, 0.1134, 0.0436], ["Si", 0.1394, 0.8794, 0.0358], ["Si", 0.3771, 0.624, 0.0413], ["Si", 0.6328, 0.3722, 0.0426], ["Si", 0.8887, 0.13, 0.0413], ["Si", 0.6278, 0.8661, 0.0378], ["Si", 0.8828, 0.617, 0.0429], ["Si", 0.0019, 0.2747, 0.9981], ["Si", 0.2617, 0.9393, 0.973], ["Si", 0.0281, 0.7218, 0.0013], ["Si", 0.2318, 0.5167, 0.9999], ["Si", 0.5136, 0.2261, 0.0059], ["Si", 0.7402, 0.0235, 0.0028], ["Si", 0.4822, 0.7519, 0.9933], ["Si", 0.7846, 0.4683, 0.9997], ["O", 0.4541, 0.0658, 0.7988], ["Al", 0.5591, 0.7315, 0.5664], ["O", 0.795, 0.6375, 0.7311], ["O", 0.7688, 0.0477, 0.5271], ["Sc", 0.2034, 0.4661, 0.7584], ["O", 0.0287, 0.3987, 0.62], ["Sc", 0.3447, 0.0097, 0.891], ["Sc", 0.5701, 0.0166, 0.5324], ["Al", 0.5897, 0.6909, 0.6467], ["O", 0.7911, 0.7923, 0.4708], ["O", 0.4127, 0.2142, 0.7151], ["O", 0.3844, 0.8236, 0.775], ["O", 0.0727, 0.5294, 0.7168], ["O", 0.7864, 0.3286, 0.585], ["Al", 0.2998, 0.765, 0.8256], ["Sc", 0.7759, 0.905, 0.6035], ["Al", 0.8978, 0.0911, 0.6766], ["O", 0.2732, 0.6687, 0.8796], ["O", 0.4734, 0.2654, 0.957], ["Al", 0.4201, 0.5518, 0.5206], ["O", 0.065, 0.8045, 0.7405], ["O", 0.484, 0.0032, 0.6719], ["O", 0.0501, 0.5912, 0.8762], ["O", 0.9137, 0.241, 0.7048], ["Sc", 0.7726, 0.2315, 0.5272], ["O", 0.3027, 0.0733, 0.9527], ["Sc", 0.5858, 0.1561, 0.8322], ["Sc", 0.6736, 0.6248, 0.912], ["Sc", 0.511, 0.395, 0.7025], ["O", 0.2815, 0.8456, 0.693], ["O", 0.5148, 0.0773, 0.8892], ["Sc", 0.8, 0.844, 0.8471], ["Al", 0.7445, 0.5252, 0.6951], ["O", 0.3012, 0.4349, 0.8649], ["Sc", 0.7692, 0.016, 0.7747], ["Al", 0.1092, 0.0358, 0.6314], ["O", 0.2108, 0.8841, 0.9276], ["O", 0.6303, 0.1277, 0.9901], ["O", 0.9074, 0.9221, 0.8], ["O", 0.1313, 0.6428, 0.4438], ["O", 0.6941, 0.3898, 0.72], ["O", 0.4722, 0.4657, 0.4739], ["O", 0.6414, 0.6155, 0.5942], ["Al", 0.7474, 0.6393, 0.7849], ["O", 0.4312, 0.0055, 0.5795], ["Sc", 0.8631, 0.9007, 0.5123], ["O", 0.5145, 0.3202, 0.6435], ["O", 0.2898, 0.453, 0.9567], ["O", 0.0102, 0.476, 0.4774], ["Sc", 0.1098, 0.5898, 0.516], ["Sc", 0.1457, 0.2145, 0.5122], ["Al", 0.9459, 0.5381, 0.8355], ["Al", 0.2653, 0.2104, 0.742], ["O", 0.295, 0.236, 0.5513], ["O", 0.2631, 0.2969, 0.7887], ["Sc", 0.0319, 0.3699, 0.6838], ["O", 0.0065, 0.6129, 0.5695], ["O", 0.493, 0.986, 0.4778], ["Al", 0.9752, 0.5555, 0.619], ["O", 0.8868, 0.3653, 0.9837], ["Sc", 0.6627, 0.9303, 0.6894], ["O", 0.0931, 0.493, 0.8081], ["Al", 0.1913, 0.5496, 0.849], ["O", 0.8766, 0.5236, 0.6635], ["O", 0.4873, 0.3224, 0.8258], ["O", 0.6531, 0.8618, 0.5588], ["O", 0.9045, 0.6799, 0.8064], ["O", 0.0959, 0.243, 0.9599], ["O", 0.605, 0.9477, 0.7499], ["Sc", 0.3608, 0.8906, 0.6341], ["O", 0.8603, 0.4187, 0.8052], ["O", 0.767, 0.0425, 0.643], ["O", 0.6866, 0.2589, 0.8782], ["O", 0.985, 0.2407, 0.5415], ["O", 0.8216, 0.0027, 0.7165], ["Al", 0.8591, 0.867, 0.9316], ["O", 0.4689, 0.7595, 0.6138], ["O", 0.6066, 0.5357, 0.6665], ["O", 0.2883, 0.274, 0.4704], ["O", 0.0167, 0.9509, 0.4753], ["Al", 0.3285, 0.2908, 0.8393], ["O", 0.4941, 0.4401, 0.5548], ["O", 0.5795, 0.204, 0.5302], ["Sc", 0.3839, 0.7077, 0.7257], ["O", 0.2585, 0.1047, 0.6265], ["Sc", 0.2678, 0.2531, 0.9399], ["O", 0.7929, 0.9953, 0.9555], ["Al", 0.0143, 0.8049, 0.7939], ["O", 0.6287, 0.1325, 0.4344], ["Sc", 0.4238, 0.167, 0.6534], ["Sc", 0.8172, 0.3101, 0.7565], ["Al", 0.2962, 0.0848, 0.5703], ["Al", 0.9457, 0.2795, 0.5936], ["O", 0.9686, 0.7749, 0.9575], ["Al", 0.1529, 0.9252, 0.7162], ["Sc", 0.6158, 0.1721, 0.9256], ["O", 0.6344, 0.5215, 0.7942], ["O", 0.5269, 0.7545, 0.6954], ["Sc", 0.9746, 0.6741, 0.7017], ["O", 0.0272, 0.7008, 0.6411], ["O", 0.4738, 0.6967, 0.5238], ["O", 0.1942, 0.036, 0.5299], ["O", 0.7198, 0.7941, 0.6495], ["O", 0.5047, 0.6719, 0.9495], ["O", 0.2657, 0.5157, 0.523], ["O", 0.3971, 0.8641, 0.855], ["Sc", 0.4664, 0.5061, 0.8178], ["O", 0.234, 0.0508, 0.7402], ["O", 0.1243, 0.136, 0.4439], ["Sc", 0.4344, 0.305, 0.5157], ["O", 0.6319, 0.6235, 0.441], ["O", 0.7835, 0.2912, 0.4697], ["O", 0.6686, 0.7587, 0.8099], ["O", 0.7996, 0.5485, 0.8689], ["O", 0.7259, 0.53, 0.9591], ["O", 0.1789, 0.3151, 0.7131], ["O", 0.1413, 0.8027, 0.8279], ["Sc", 0.6189, 0.4313, 0.6005], ["Sc", 0.3864, 0.563, 0.9136], ["O", 0.5369, 0.5386, 0.8758], ["O", 0.2606, 0.8424, 0.4632], ["Sc", 0.0948, 0.7657, 0.897], ["O", 0.0495, 0.9998, 0.6812], ["O", 0.2837, 0.1862, 0.8783], ["O", 0.6854, 0.9878, 0.8341], ["O", 0.7343, 0.7939, 0.9067], ["O", 0.9275, 0.8677, 0.5723], ["O", 0.392, 0.8662, 0.9804], ["O", 0.1657, 0.8958, 0.6087], ["Sc", 0.7076, 0.4139, 0.8445], ["Al", 0.0586, 0.7761, 0.5866], ["Sc", 0.4246, 0.9997, 0.7411], ["O", 0.3056, 0.6072, 0.8031], ["Sc", 0.5355, 0.89, 0.8134], ["O", 0.3854, 0.5117, 0.7296], ["O", 0.7219, 0.1929, 0.7868], ["O", 0.9882, 0.1484, 0.6259], ["Al", 0.1637, 0.8995, 0.5019], ["O", 0.1336, 0.6238, 0.9827], ["O", 0.9495, 0.8764, 0.8855], ["O", 0.1256, 0.7761, 0.5333]]}, "structure_after_r2scan": {"lattice_angstrom": [[10.88, 0.0, 0.0], [0.0, 10.88, 0.0], [0.0, 0.0, 31.824]], "sites_fractional": [["Si", 0.0205, 0.0245, 0.4257], ["Si", 0.2301, 0.2315, 0.4235], ["Si", 0.0233, 0.522, 0.4286], ["Si", 0.2186, 0.748, 0.4262], ["Si", 0.519, 0.021, 0.4294], ["Si", 0.7256, 0.2351, 0.4263], ["Si", 0.516, 0.5237, 0.4305], ["Si", 0.7264, 0.7269, 0.4313], ["Si", 0.1264, 0.3806, 0.3845], ["Si", 0.3744, 0.1199, 0.3852], ["Si", 0.1179, 0.8803, 0.381], ["Si", 0.3722, 0.6332, 0.389], ["Si", 0.6187, 0.3801, 0.3861], ["Si", 0.8703, 0.1274, 0.3859], ["Si", 0.6235, 0.8728, 0.3881], ["Si", 0.8716, 0.6238, 0.3879], ["Si", 0.9995, 0.2514, 0.3426], ["Si", 0.2512, 0.9999, 0.3406], ["Si", 0.9926, 0.7477, 0.3418], ["Si", 0.2548, 0.5042, 0.3428], ["Si", 0.4975, 0.251, 0.3425], ["Si", 0.7492, 0.9963, 0.3431], ["Si", 0.4983, 0.7518, 0.3433], ["Si", 0.7499, 0.4994, 0.3428], ["Si", 0.125, 0.125, 0.2991], ["Si", 0.375, 0.375, 0.2991], ["Si", 0.125, 0.625, 0.2991], ["Si", 0.375, 0.875, 0.2991], ["Si", 0.625, 0.125, 0.2991], ["Si", 0.875, 0.375, 0.2991], ["Si", 0.625, 0.625, 0.2991], ["Si", 0.875, 0.875, 0.2991], ["Si", 0.0, 0.0, 0.2564], ["Si", 0.25, 0.25, 0.2564], ["Si", 0.0, 0.5, 0.2564], ["Si", 0.25, 0.75, 0.2564], ["Si", 0.5, 0.0, 0.2564], ["Si", 0.75, 0.25, 0.2564], ["Si", 0.5, 0.5, 0.2564], ["Si", 0.75, 0.75, 0.2564], ["Si", 0.125, 0.375, 0.2137], ["Si", 0.375, 0.125, 0.2137], ["Si", 0.125, 0.875, 0.2137], ["Si", 0.375, 0.625, 0.2137], ["Si", 0.625, 0.375, 0.2137], ["Si", 0.875, 0.125, 0.2137], ["Si", 0.625, 0.875, 0.2137], ["Si", 0.875, 0.625, 0.2137], ["Si", 0.0, 0.25, 0.1709], ["Si", 0.25, 0.0, 0.1709], ["Si", 0.0, 0.75, 0.1709], ["Si", 0.25, 0.5, 0.1709], ["Si", 0.5, 0.25, 0.1709], ["Si", 0.75, 0.0, 0.1709], ["Si", 0.5, 0.75, 0.1709], ["Si", 0.75, 0.5, 0.1709], ["Si", 0.125, 0.125, 0.1282], ["Si", 0.375, 0.375, 0.1282], ["Si", 0.125, 0.625, 0.1282], ["Si", 0.375, 0.875, 0.1282], ["Si", 0.625, 0.125, 0.1282], ["Si", 0.875, 0.375, 0.1282], ["Si", 0.625, 0.625, 0.1282], ["Si", 0.875, 0.875, 0.1282], ["Si", 0.0055, 0.9972, 0.0826], ["Si", 0.2562, 0.2456, 0.086], ["Si", 0.0015, 0.4993, 0.0877], ["Si", 0.2501, 0.7524, 0.0836], ["Si", 0.5, 0.9966, 0.0843], ["Si", 0.7527, 0.2476, 0.0859], ["Si", 0.5018, 0.4979, 0.0845], ["Si", 0.75, 0.7474, 0.0836], ["Si", 0.1251, 0.3732, 0.0464], ["Si", 0.3571, 0.1041, 0.0427], ["Si", 0.1306, 0.8749, 0.0356], ["Si", 0.3711, 0.6193, 0.0419], ["Si", 0.6254, 0.3683, 0.0424], ["Si", 0.8812, 0.1268, 0.0417], ["Si", 0.6202, 0.8632, 0.0381], ["Si", 0.8753, 0.6138, 0.0435], ["Si", 0.9939, 0.2724, 0.0001], ["Si", 0.2494, 0.9326, 0.9739], ["Si", 0.0193, 0.7161, 0.0019], ["Si", 0.2234, 0.5117, 0.0013], ["Si", 0.5045, 0.2192, 0.0076], ["Si", 0.732, 0.0194, 0.0034], ["Si", 0.4712, 0.7486, 0.994], ["Si", 0.7777, 0.4654, 0.0013], ["O", 0.4292, 0.06, 0.7979], ["Al", 0.522, 0.7256, 0.5661], ["O", 0.7643, 0.6271, 0.7312], ["O", 0.7513, 0.032, 0.5334], ["Sc", 0.1748, 0.4551, 0.7562], ["O", 0.0014, 0.3942, 0.6201], ["Sc", 0.3227, 0.0038, 0.8905], ["Sc", 0.548, 0.0123, 0.5317], ["Al", 0.5588, 0.6869, 0.6454], ["O", 0.785, 0.786, 0.4739], ["O", 0.3806, 0.2114, 0.7108], ["O", 0.3584, 0.8189, 0.7734], ["O", 0.037, 0.5176, 0.7169], ["O", 0.7642, 0.3233, 0.5835], ["Al", 0.277, 0.7604, 0.8237], ["Sc", 0.7373, 0.9156, 0.6008], ["Al", 0.8664, 0.0845, 0.6766], ["O", 0.2537, 0.6622, 0.8789], ["O", 0.4591, 0.2577, 0.9586], ["Al", 0.3889, 0.5471, 0.5189], ["O", 0.036, 0.7972, 0.7399], ["O", 0.4521, 0.9942, 0.6729], ["O", 0.0301, 0.5854, 0.8754], ["O", 0.8794, 0.2333, 0.7053], ["Sc", 0.7555, 0.2193, 0.5274], ["O", 0.2866, 0.0658, 0.9518], ["Sc", 0.5613, 0.1489, 0.8321], ["Sc", 0.6573, 0.617, 0.9135], ["Sc", 0.4752, 0.3886, 0.699], ["O", 0.2495, 0.8356, 0.6919], ["O", 0.4928, 0.0709, 0.8891], ["Sc", 0.7762, 0.8386, 0.8478], ["Al", 0.71, 0.5186, 0.6942], ["O", 0.2803, 0.4294, 0.863], ["Sc", 0.7456, 0.0089, 0.7741], ["Al", 0.0776, 0.0292, 0.6299], ["O", 0.1961, 0.8755, 0.9282], ["O", 0.6217, 0.1226, 0.9899], ["O", 0.8827, 0.9155, 0.8006], ["O", 0.118, 0.6407, 0.4432], ["O", 0.6564, 0.3844, 0.7193], ["O", 0.4536, 0.4655, 0.4734], ["O", 0.6079, 0.6113, 0.5932], ["Al", 0.7228, 0.6293, 0.7856], ["O", 0.4111, 0.018, 0.583], ["Sc", 0.8647, 0.892, 0.5141], ["O", 0.489, 0.3127, 0.6405], ["O", 0.2781, 0.4479, 0.9573], ["O", 0.9939, 0.4727, 0.4755], ["Sc", 0.0791, 0.5923, 0.514], ["Sc", 0.1291, 0.2168, 0.5106], ["Al", 0.9247, 0.5325, 0.8351], ["Al", 0.2376, 0.202, 0.7398], ["O", 0.2758, 0.2359, 0.5503], ["O", 0.2401, 0.2881, 0.787], ["Sc", 0.9988, 0.3605, 0.6833], ["O", 0.9845, 0.6095, 0.5703], ["O", 0.4759, 0.9849, 0.4766], ["Al", 0.9457, 0.5493, 0.619], ["O", 0.882, 0.3653, 0.985], ["Sc", 0.6345, 0.9233, 0.6888], ["O", 0.0717, 0.4877, 0.8073], ["Al", 0.1704, 0.5445, 0.8481], ["O", 0.8424, 0.5158, 0.6625], ["O", 0.4629, 0.314, 0.8261], ["O", 0.6092, 0.8585, 0.5607], ["O", 0.8808, 0.6728, 0.8057], ["O", 0.0851, 0.2374, 0.9614], ["O", 0.5795, 0.9403, 0.75], ["Sc", 0.3278, 0.8842, 0.6345], ["O", 0.8354, 0.4162, 0.804], ["O", 0.7301, 0.0442, 0.6448], ["O", 0.6634, 0.2519, 0.8779], ["O", 0.969, 0.2336, 0.5419], ["O", 0.7968, 0.9877, 0.7159], ["Al", 0.8461, 0.8562, 0.9323], ["O", 0.4319, 0.7513, 0.6141], ["O", 0.5738, 0.5314, 0.665], ["O", 0.276, 0.2732, 0.4703], ["O", 0.0005, 0.9599, 0.4733], ["Al", 0.3034, 0.2828, 0.8382], ["O", 0.4641, 0.4363, 0.5537], ["O", 0.564, 0.2001, 0.53], ["Sc", 0.3535, 0.6992, 0.7243], ["O", 0.2265, 0.0993, 0.6257], ["Sc", 0.2554, 0.2461, 0.9411], ["O", 0.7864, 0.9859, 0.9568], ["Al", 0.9892, 0.7983, 0.7937], ["O", 0.622, 0.1296, 0.4371], ["Sc", 0.4019, 0.156, 0.6489], ["Sc", 0.7833, 0.3085, 0.7555], ["Al", 0.2728, 0.0872, 0.5703], ["Al", 0.9222, 0.2749, 0.5928], ["O", 0.9583, 0.7651, 0.9573], ["Al", 0.1226, 0.9177, 0.7149], ["Sc", 0.5942, 0.1659, 0.9258], ["O", 0.6089, 0.5131, 0.7958], ["O", 0.4982, 0.7468, 0.6954], ["Sc", 0.9425, 0.665, 0.7023], ["O", 0.9972, 0.6918, 0.6426], ["O", 0.4362, 0.6934, 0.5238], ["O", 0.1747, 0.0342, 0.5301], ["O", 0.6849, 0.7945, 0.6466], ["O", 0.4906, 0.6668, 0.9499], ["O", 0.2336, 0.5174, 0.5224], ["O", 0.3735, 0.8586, 0.8532], ["Sc", 0.442, 0.498, 0.8207], ["O", 0.2068, 0.0419, 0.7389], ["O", 0.1152, 0.1383, 0.4426], ["Sc", 0.4198, 0.3, 0.5139], ["O", 0.6242, 0.6214, 0.4445], ["O", 0.7775, 0.2816, 0.4709], ["O", 0.6458, 0.7496, 0.8111], ["O", 0.78, 0.542, 0.869], ["O", 0.7179, 0.5276, 0.9605], ["O", 0.1434, 0.3051, 0.7135], ["O", 0.1184, 0.7948, 0.8266], ["Sc", 0.5915, 0.4262, 0.5984], ["Sc", 0.3674, 0.5611, 0.9147], ["O", 0.5179, 0.5287, 0.8779], ["O", 0.2433, 0.834, 0.467], ["Sc", 0.078, 0.7588, 0.8972], ["O", 0.0202, 0.9931, 0.68], ["O", 0.2631, 0.1808, 0.8783], ["O", 0.6604, 0.9802, 0.8333], ["O", 0.7183, 0.7863, 0.9079], ["O", 0.8934, 0.8622, 0.5781], ["O", 0.382, 0.8618, 0.9794], ["O", 0.1361, 0.8867, 0.6083], ["Sc", 0.6863, 0.4075, 0.8451], ["Al", 0.0251, 0.7707, 0.5879], ["Sc", 0.3972, 0.9912, 0.7406], ["O", 0.2871, 0.6024, 0.8021], ["Sc", 0.5129, 0.882, 0.8117], ["O", 0.3464, 0.5059, 0.7244], ["O", 0.6981, 0.186, 0.7867], ["O", 0.9566, 0.1431, 0.6259], ["Al", 0.1403, 0.9015, 0.5009], ["O", 0.1256, 0.6182, 0.9839], ["O", 0.9308, 0.8654, 0.885], ["O", 0.0665, 0.7874, 0.5298]]}, "definitions": "The barrier for holes is the channel's valence edge less the insulator's, and that for electrons is the insulator's conduction edge less the channel's. By our own rule, the glass's valence edge passes over one filled level for every 20 anions, which in oxides usually puts it 0.2 to 0.7 eV under the highest, and with nitrogen can put it further. Its conduction edge passes over up to as many empty levels that are spread over fewer than ten atoms.", "run_times": ["r²SCAN and HSE06 on the channel's crystal in our DFT code (8 atoms): 26 s on 16 vCPUs (Intel Xeon).", "melt, quench and vibrations of the glass with PET-MAD, 6 runs (115 atoms): 2,468 to 2,528 s each on 4 vCPUs (AMD EPYC).", "r²SCAN relaxation of the glass in our DFT code, 6 runs (115 atoms): 87 to 407 s each on 16 vCPUs (AMD EPYC, Intel Xeon).", "levels of the glass in our DFT code, once with HSE06 and twice with dielectric-dependent PBE0, 6 runs (115 atoms): 326 to 812 s each on 16 vCPUs (AMD EPYC, Intel Xeon).", "melt and quench of the insulator on the channel with PET-MAD, 10 runs (229 atoms): 673 to 4,716 s each on 16 vCPUs (AMD EPYC, Intel Xeon).", "r²SCAN relaxation of the stack in our DFT code, 10 runs (229 atoms): 93 to 217 s each on 16 vCPUs (AMD EPYC)."]}